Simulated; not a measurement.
{"series": "CH2NH* → CHNH* + H*, on the clean faces of conductors", "what_changes": "the face", "about": "These values are gathered from the members' own records, and the series may have further members that aren't given here. A pair of members is compared in the methods that have both. The methods disagree on it if two put it in opposite orders, each by more than any stated margin, and it's otherwise too close to tell if one is within that margin. Signs are counted likewise. A percentage is null where the mean size is within the margin. Agreement between methods doesn't show that they're right.", "quantities": [{"quantity": "the reaction's energy, in eV", "methods_and_checks": ["Plane-wave PAW DFT. rev-vdW-DF2 made the structures and vibrations, from starts that learned potentials proposed, and r²SCAN+rVV10, optB88-vdW and RPBE are single points on those structures. optB88-vdW is close kin to rev-vdW-DF2, so their agreement shows little, and RPBE has no dispersion, so it binds large fragments too weakly. A star marks what is adsorbed. Each fragment is alone in its cell on a clean face, where a film that grows is crowded and rough. Energies are electronic, with no zero-point energy unless they say so. Against 9 binding energies of H, O and small molecules on Ru, Rh and Ir, derived from measurements, the mean absolute error was 0.33 eV (29% of the mean size) in rev-vdW-DF2, 0.49 (43%) in r²SCAN+rVV10, 0.33 (29%) in optB88-vdW and 0.29 (25%) in RPBE. In rev-vdW-DF2, all of them were too strong. RPBE's error is mostly that of NH₃ and two alkanes, which it binds too weakly or not at all. In rev-vdW-DF2, 7 differences between them of over 0.2 eV (0.61 on average) were 25% off, and 100% had the right sign. So rev-vdW-DF2 missed our pass mark (0.2 eV and 25%, with differences under 50% off and 85% right in sign). Trends between faces are barely tested. No measured case had a halogen, a precursor or a large ligand, or was on Mo or a compound."], "members": [{"member": "Al₃Sc(111)", "rev-vdW-DF2": 0.13, "r²SCAN+rVV10": 0.15, "optB88-vdW": 0.12, "RPBE": 0.2}, {"member": "Al₃Ta(110)", "rev-vdW-DF2": 0.68, "r²SCAN+rVV10": 0.73, "optB88-vdW": 0.61, "RPBE": 0.43}, {"member": "Al₃Ti(110)", "rev-vdW-DF2": 0.26, "r²SCAN+rVV10": 0.3, "optB88-vdW": 0.3, "RPBE": 0.44}, {"member": "C49-TiSi₂(021)", "note": "CH2NH* moves an atom of the slab by 1.02 Å, so it doesn't simply lie on the face as that was cut.", "rev-vdW-DF2": 0.11, "r²SCAN+rVV10": 0.13, "optB88-vdW": 0.15, "RPBE": 0.09}, {"member": "C54-TiSi₂(111)", "rev-vdW-DF2": 0.11, "r²SCAN+rVV10": 0.16, "optB88-vdW": 0.1, "RPBE": 0.18}, {"member": "C54-TiSi₂(131)", "rev-vdW-DF2": 0.14, "r²SCAN+rVV10": 0.18, "optB88-vdW": 0.17, "RPBE": 0.27}, {"member": "Co(0001)", "rev-vdW-DF2": -0.31, "r²SCAN+rVV10": -0.37, "optB88-vdW": -0.26, "RPBE": -0.19}, {"member": "CoAl(110)", "rev-vdW-DF2": -0.5, "r²SCAN+rVV10": -0.5, "optB88-vdW": -0.5, "RPBE": -0.49}, {"member": "CoSi(100)", "rev-vdW-DF2": 0.53, "r²SCAN+rVV10": 0.59, "optB88-vdW": 0.51, "RPBE": 0.48}, {"member": "CoSi₂(110)", "rev-vdW-DF2": 0.21, "r²SCAN+rVV10": 0.15, "optB88-vdW": 0.24, "RPBE": 0.26}, {"member": "CoSi₂(111)", "rev-vdW-DF2": 0.1, "r²SCAN+rVV10": -0.05, "optB88-vdW": 0.18, "RPBE": 0.15}, {"member": "CsCl-type RuSi(110)", "rev-vdW-DF2": 0.17, "r²SCAN+rVV10": 0.26, "optB88-vdW": 0.19, "RPBE": 0.12}, {"member": "Cu(111)", "rev-vdW-DF2": 0.47, "r²SCAN+rVV10": 0.23, "optB88-vdW": 0.56, "RPBE": 0.73}, {"member": "D0₂₃-ZrAl₃(110)", "rev-vdW-DF2": 0.04, "r²SCAN+rVV10": 0.06, "optB88-vdW": 0.08, "RPBE": 0.14}, {"member": "HfN(100)", "rev-vdW-DF2": 0.15, "r²SCAN+rVV10": 0.15, "optB88-vdW": 0.09, "RPBE": 0.15}, {"member": "HfSi(210)", "rev-vdW-DF2": 0.2, "r²SCAN+rVV10": 0.24, "optB88-vdW": 0.24, "RPBE": 0.32}, {"member": "Ir(111)", "rev-vdW-DF2": -0.17, "r²SCAN+rVV10": -0.24, "optB88-vdW": -0.18, "RPBE": -0.22}, {"member": "IrAl(110)", "rev-vdW-DF2": -0.3, "r²SCAN+rVV10": -0.42, "optB88-vdW": -0.22, "RPBE": -0.3}, {"member": "IrSi(011)", "rev-vdW-DF2": -0.22, "r²SCAN+rVV10": -0.35, "optB88-vdW": -0.12, "RPBE": -0.18}, {"member": "MnP-type RhSi(011)", "rev-vdW-DF2": 0.08, "r²SCAN+rVV10": 0.06, "optB88-vdW": 0.07, "RPBE": 0.11}, {"member": "Mo(110)", "rev-vdW-DF2": -0.63, "r²SCAN+rVV10": -0.72, "optB88-vdW": -0.6, "RPBE": -0.58}, {"member": "Mo(111)", "rev-vdW-DF2": -0.07, "r²SCAN+rVV10": -0.14, "optB88-vdW": 0.03, "RPBE": 0.17}, {"member": "Mo(321)", "rev-vdW-DF2": -0.46, "r²SCAN+rVV10": -0.55, "optB88-vdW": -0.44, "RPBE": -0.42}, {"member": "Mo₃Si(110)", "rev-vdW-DF2": 0.45, "r²SCAN+rVV10": 0.44, "optB88-vdW": 0.54, "RPBE": 0.61}, {"member": "Mo₅Si₃(110)", "rev-vdW-DF2": 0.19, "r²SCAN+rVV10": 0.2, "optB88-vdW": 0.23, "RPBE": 0.22}, {"member": "NbSi₂(10-12)", "rev-vdW-DF2": -0.07, "r²SCAN+rVV10": -0.05, "optB88-vdW": -0.05, "RPBE": 0.03}, {"member": "Ni(111)", "rev-vdW-DF2": -0.39, "r²SCAN+rVV10": -0.32, "optB88-vdW": -0.37, "RPBE": -0.31}, {"member": "NiAl(100)", "rev-vdW-DF2": -0.24, "r²SCAN+rVV10": -0.23, "optB88-vdW": -0.3, "RPBE": -0.18}, {"member": "NiAl(110)", "rev-vdW-DF2": -0.06, "r²SCAN+rVV10": -0.24, "optB88-vdW": 0.09, "RPBE": 0.05}, {"member": "NiSi(010)", "rev-vdW-DF2": 0.32, "r²SCAN+rVV10": 0.29, "optB88-vdW": 0.31, "RPBE": 0.37}, {"member": "NiSi(111)", "rev-vdW-DF2": 0.11, "r²SCAN+rVV10": 0.06, "optB88-vdW": 0.11, "RPBE": 0.25}, {"member": "NiSi₂(111)", "rev-vdW-DF2": 0.43, "r²SCAN+rVV10": 0.36, "optB88-vdW": 0.46, "RPBE": 0.52}, {"member": "Ni₂Al₃(10-11)", "rev-vdW-DF2": -0.08, "r²SCAN+rVV10": -0.18, "optB88-vdW": -0.14, "RPBE": 0.11}, {"member": "Pt(111)", "rev-vdW-DF2": -0.19, "r²SCAN+rVV10": -0.24, "optB88-vdW": -0.16, "RPBE": -0.23}, {"member": "PtSi(011)", "rev-vdW-DF2": 0.39, "r²SCAN+rVV10": 0.33, "optB88-vdW": 0.44, "RPBE": 0.49}, {"member": "Rh(111)", "rev-vdW-DF2": -0.25, "r²SCAN+rVV10": -0.35, "optB88-vdW": -0.15, "RPBE": -0.16}, {"member": "RhAl(110)", "rev-vdW-DF2": -0.26, "r²SCAN+rVV10": -0.38, "optB88-vdW": -0.16, "RPBE": -0.22}, {"member": "Ru(0001)", "rev-vdW-DF2": -0.48, "r²SCAN+rVV10": -0.57, "optB88-vdW": -0.38, "RPBE": -0.4}, {"member": "Ru(10-11)", "rev-vdW-DF2": -0.53, "r²SCAN+rVV10": -0.57, "optB88-vdW": -0.5, "RPBE": -0.49}, {"member": "Ru(10-15)", "rev-vdW-DF2": -0.42, "r²SCAN+rVV10": -0.52, "optB88-vdW": -0.27, "RPBE": -0.07}, {"member": "RuAl(100)", "rev-vdW-DF2": 0.28, "r²SCAN+rVV10": 0.39, "optB88-vdW": 0.22, "RPBE": 0.18}, {"member": "RuAl(110)", "rev-vdW-DF2": -0.53, "r²SCAN+rVV10": -0.63, "optB88-vdW": -0.51, "RPBE": -0.5}, {"member": "ScSi(010)", "rev-vdW-DF2": -0.02, "r²SCAN+rVV10": -0.02, "optB88-vdW": -0.02, "RPBE": 0.19}, {"member": "TaSi₂(10-12)", "note": "CH2NH* moves an atom of the slab by 1.27 Å, so it doesn't simply lie on the face as that was cut.", "rev-vdW-DF2": 0.11, "r²SCAN+rVV10": 0.09, "optB88-vdW": 0.22, "RPBE": 0.24}, {"member": "TiN(100)", "rev-vdW-DF2": 0.72, "r²SCAN+rVV10": 0.48, "optB88-vdW": 0.62, "RPBE": 0.79}, {"member": "TiSi(210)", "rev-vdW-DF2": 0.13, "r²SCAN+rVV10": 0.12, "optB88-vdW": 0.1, "RPBE": 0.18}, {"member": "Ti₅Si₃(0001)", "note": "CH2NH* has no spin in r²SCAN+rVV10, which would make the slab a stronger magnet. Its energy includes rev-vdW-DF2's change with spin less the clean slab's, of -0.02 eV. CH2NH* had the program's warning on its electronic state: unconfirmed state. CHNH* has no spin in r²SCAN+rVV10, which would make the slab a stronger magnet. Its energy includes rev-vdW-DF2's change with spin less the clean slab's, of -0.01 eV. CHNH* had the program's warning on its electronic state: unconfirmed state. H* has no spin in r²SCAN+rVV10, which would make the slab a stronger magnet. Its energy includes rev-vdW-DF2's change with spin less the clean slab's, of -0.03 eV. H* had the program's warning on its electronic state: changed order, unconfirmed state.", "rev-vdW-DF2": -1.54, "r²SCAN+rVV10": -1.61, "optB88-vdW": -1.51, "RPBE": -1.41}, {"member": "W(110)", "rev-vdW-DF2": -0.67, "r²SCAN+rVV10": -0.85, "optB88-vdW": -0.61, "RPBE": -0.65}, {"member": "ZrSi₂(021)", "rev-vdW-DF2": -0.06, "r²SCAN+rVV10": -0.05, "optB88-vdW": -0.08, "RPBE": -0.08}, {"member": "hexagonal MoSi₂(10-11)", "rev-vdW-DF2": -0.07, "r²SCAN+rVV10": -0.06, "optB88-vdW": -0.06, "RPBE": 0.12}, {"member": "tetragonal MoSi₂(110)", "rev-vdW-DF2": -0.06, "r²SCAN+rVV10": 0.01, "optB88-vdW": -0.06, "RPBE": -0.01}, {"member": "tetragonal MoSi₂(112)", "rev-vdW-DF2": 0.31, "r²SCAN+rVV10": 0.33, "optB88-vdW": 0.33, "RPBE": 0.4}, {"member": "tetragonal WSi₂(112)", "rev-vdW-DF2": 0.22, "r²SCAN+rVV10": 0.21, "optB88-vdW": 0.25, "RPBE": 0.25}, {"member": "β-Mo₂N(001)", "rev-vdW-DF2": -0.03, "r²SCAN+rVV10": 0.03, "optB88-vdW": 0.03, "RPBE": 0.04}, {"member": "γ-TiAl(110)", "rev-vdW-DF2": -0.42, "r²SCAN+rVV10": -0.41, "optB88-vdW": -0.41, "RPBE": -0.28}, {"member": "δ-Ni₂Si(100)", "rev-vdW-DF2": 0.07, "r²SCAN+rVV10": 0.1, "optB88-vdW": 0.1, "RPBE": 0.04}, {"member": "ε-TaN(10-11)", "rev-vdW-DF2": -0.63, "r²SCAN+rVV10": -0.69, "optB88-vdW": -0.63, "RPBE": -0.53}, {"member": "η₂-CuAl(001)", "rev-vdW-DF2": 0.48, "r²SCAN+rVV10": 0.47, "optB88-vdW": 0.43, "RPBE": 0.41}, {"member": "θ-CuAl₂(001)", "rev-vdW-DF2": 0.88, "r²SCAN+rVV10": 1.1, "optB88-vdW": 0.82, "RPBE": 0.85}, {"member": "θ-CuAl₂(101)", "rev-vdW-DF2": 0.42, "r²SCAN+rVV10": 0.26, "optB88-vdW": 0.45, "RPBE": 0.4}], "agreement": {"margin": 0.05, "all methods but RPBE": {"on_each_member's_sign": {"agree": 51, "disagree": 1, "too_close_to_tell": 8}, "on_each_pair's_order": {"agree": 1483, "disagree": 49, "too_close_to_tell": 238}}, "all methods": {"on_each_member's_sign": {"agree": 48, "disagree": 4, "too_close_to_tell": 8}, "on_each_pair's_order": {"agree": 1401, "disagree": 106, "too_close_to_tell": 263}}, "r²SCAN+rVV10 against rev-vdW-DF2": {"on_each_member's_sign": {"agree": 53, "disagree": 0, "too_close_to_tell": 7}, "on_each_pair's_order": {"agree": 1538, "disagree": 14, "too_close_to_tell": 218}, "mean_difference": -0.0313, "mean_absolute_difference_as_percent_of_the_mean_size": 21.8, "mean_absolute_difference_in_changes_between_members_as_percent_of_their_mean_size": 21.0}, "optB88-vdW against rev-vdW-DF2": {"on_each_member's_sign": {"agree": 54, "disagree": 1, "too_close_to_tell": 5}, "on_each_pair's_order": {"agree": 1555, "disagree": 1, "too_close_to_tell": 214}, "mean_difference": 0.0245, "mean_absolute_difference_as_percent_of_the_mean_size": 14.8, "mean_absolute_difference_in_changes_between_members_as_percent_of_their_mean_size": 13.5}, "RPBE against rev-vdW-DF2": {"on_each_member's_sign": {"agree": 50, "disagree": 3, "too_close_to_tell": 7}, "on_each_pair's_order": {"agree": 1483, "disagree": 36, "too_close_to_tell": 251}, "mean_difference": 0.0642, "mean_absolute_difference_as_percent_of_the_mean_size": 28.6, "mean_absolute_difference_in_changes_between_members_as_percent_of_their_mean_size": 22.8}}}, {"quantity": "the barrier, as the rise from the reactants to the highest of them, the top and the products, in eV", "methods_and_checks": ["Plane-wave PAW DFT. rev-vdW-DF2 made the structures and vibrations, from starts that learned potentials proposed, and r²SCAN+rVV10, optB88-vdW and RPBE are single points on those structures. optB88-vdW is close kin to rev-vdW-DF2, so their agreement shows little, and RPBE has no dispersion, so it binds large fragments too weakly. A star marks what is adsorbed. Each fragment is alone in its cell on a clean face, where a film that grows is crowded and rough. Energies are electronic, with no zero-point energy unless they say so. Against 15 barriers of small molecules on Ru, Rh, Ir and NiAl, derived from measurements (three are those of functionals that match molecular beams, one of them RPBE), the mean absolute error was 0.41 eV (46% of the mean size) in rev-vdW-DF2, 0.50 (55%) in r²SCAN+rVV10, 0.35 (39%) in optB88-vdW and 0.16 (18%) in RPBE. On average rev-vdW-DF2 put the 7 from the gas 0.56 eV (77%) too low, the 5 splittings on the surface 0.29 eV (31%) too low and the 3 recombinations 0.28 eV (22%) too high. In rev-vdW-DF2, 29 differences between them of over 0.2 eV (0.87 on average) were 58% off, and 86% had the right sign. So rev-vdW-DF2 missed our pass mark (0.2 eV and 25%, with differences under 50% off and 85% right in sign). RPBE met it. Trends between faces are barely tested. No measured case had a halogen, a precursor or a large ligand, or was on Mo or a silicide."], "members": [{"member": "Al₃Sc(111)", "rev-vdW-DF2": 0.65, "r²SCAN+rVV10": 0.71, "optB88-vdW": 0.67, "RPBE": 0.72}, {"member": "Al₃Ta(110)", "note": "The minimum just after the top lies 0.38 eV below the products apart, so the way back from there is that much higher.", "rev-vdW-DF2": 1.04, "r²SCAN+rVV10": 1.09, "optB88-vdW": 1.03, "RPBE": 0.94}, {"member": "Al₃Ti(110)", "rev-vdW-DF2": 0.6, "r²SCAN+rVV10": 0.64, "optB88-vdW": 0.68, "RPBE": 0.74}, {"member": "C49-TiSi₂(021)", "note": "CH2NH* moves an atom of the slab by 1.02 Å, so it doesn't simply lie on the face as that was cut.", "rev-vdW-DF2": 0.78, "r²SCAN+rVV10": 0.87, "optB88-vdW": 0.89, "RPBE": 0.92}, {"member": "C54-TiSi₂(111)", "rev-vdW-DF2": 0.79, "r²SCAN+rVV10": 0.9, "optB88-vdW": 0.83, "RPBE": 0.89}, {"member": "C54-TiSi₂(131)", "rev-vdW-DF2": 0.6, "r²SCAN+rVV10": 0.68, "optB88-vdW": 0.66, "RPBE": 0.73}, {"member": "Co(0001)", "rev-vdW-DF2": 0.23, "r²SCAN+rVV10": 0.31, "optB88-vdW": 0.26, "RPBE": 0.29}, {"member": "CoAl(110)", "rev-vdW-DF2": 0.07, "r²SCAN+rVV10": 0.07, "optB88-vdW": 0.09, "RPBE": 0.09}, {"member": "CoSi(100)", "rev-vdW-DF2": 0.8, "r²SCAN+rVV10": 0.84, "optB88-vdW": 0.81, "RPBE": 0.81}, {"member": "CoSi₂(110)", "rev-vdW-DF2": 0.61, "r²SCAN+rVV10": 0.59, "optB88-vdW": 0.7, "RPBE": 0.75}, {"member": "CoSi₂(111)", "rev-vdW-DF2": 0.97, "r²SCAN+rVV10": 0.94, "optB88-vdW": 1.03, "RPBE": 0.96}, {"member": "CsCl-type RuSi(110)", "rev-vdW-DF2": 0.66, "r²SCAN+rVV10": 0.67, "optB88-vdW": 0.76, "RPBE": 0.75}, {"member": "Cu(111)", "rev-vdW-DF2": 1.15, "r²SCAN+rVV10": 1.02, "optB88-vdW": 1.25, "RPBE": 1.39}, {"member": "D0₂₃-ZrAl₃(110)", "rev-vdW-DF2": 0.74, "r²SCAN+rVV10": 0.8, "optB88-vdW": 0.82, "RPBE": 0.87}, {"member": "HfN(100)", "rev-vdW-DF2": 0.68, "r²SCAN+rVV10": 0.75, "optB88-vdW": 0.7, "RPBE": 0.79}, {"member": "HfSi(210)", "rev-vdW-DF2": 0.67, "r²SCAN+rVV10": 0.73, "optB88-vdW": 0.76, "RPBE": 0.81}, {"member": "Ir(111)", "note": "On a rigid slab the saddle has no imaginary mode, so its lowest one is left out of the rates.", "rev-vdW-DF2": 0.71, "r²SCAN+rVV10": 0.69, "optB88-vdW": 0.77, "RPBE": 0.71}, {"member": "IrAl(110)", "rev-vdW-DF2": 0.53, "r²SCAN+rVV10": 0.44, "optB88-vdW": 0.65, "RPBE": 0.55}, {"member": "IrSi(011)", "rev-vdW-DF2": 0.42, "r²SCAN+rVV10": 0.43, "optB88-vdW": 0.48, "RPBE": 0.46}, {"member": "MnP-type RhSi(011)", "rev-vdW-DF2": 0.7, "r²SCAN+rVV10": 0.69, "optB88-vdW": 0.76, "RPBE": 0.76}, {"member": "Mo(110)", "rev-vdW-DF2": 0.38, "r²SCAN+rVV10": 0.37, "optB88-vdW": 0.41, "RPBE": 0.41}, {"member": "Mo(111)", "rev-vdW-DF2": 0.56, "r²SCAN+rVV10": 0.57, "optB88-vdW": 0.61, "RPBE": 0.6}, {"member": "Mo(321)", "rev-vdW-DF2": 0.45, "r²SCAN+rVV10": 0.49, "optB88-vdW": 0.47, "RPBE": 0.47}, {"member": "Mo₃Si(110)", "rev-vdW-DF2": 0.86, "r²SCAN+rVV10": 0.91, "optB88-vdW": 0.86, "RPBE": 0.89}, {"member": "Mo₅Si₃(110)", "rev-vdW-DF2": 1.15, "r²SCAN+rVV10": 1.22, "optB88-vdW": 1.21, "RPBE": 1.18}, {"member": "NbSi₂(10-12)", "rev-vdW-DF2": 0.65, "r²SCAN+rVV10": 0.69, "optB88-vdW": 0.7, "RPBE": 0.79}, {"member": "Ni(111)", "rev-vdW-DF2": 0.27, "r²SCAN+rVV10": 0.29, "optB88-vdW": 0.31, "RPBE": 0.32}, {"member": "NiAl(100)", "rev-vdW-DF2": 0.78, "r²SCAN+rVV10": 0.82, "optB88-vdW": 0.79, "RPBE": 0.77}, {"member": "NiAl(110)", "rev-vdW-DF2": 0.46, "r²SCAN+rVV10": 0.33, "optB88-vdW": 0.6, "RPBE": 0.58}, {"member": "NiSi(010)", "rev-vdW-DF2": 1.02, "r²SCAN+rVV10": 1.09, "optB88-vdW": 1.07, "RPBE": 1.08}, {"member": "NiSi(111)", "rev-vdW-DF2": 0.84, "r²SCAN+rVV10": 0.86, "optB88-vdW": 0.84, "RPBE": 0.85}, {"member": "NiSi₂(111)", "rev-vdW-DF2": 0.93, "r²SCAN+rVV10": 0.99, "optB88-vdW": 0.94, "RPBE": 0.97}, {"member": "Ni₂Al₃(10-11)", "rev-vdW-DF2": 0.77, "r²SCAN+rVV10": 0.8, "optB88-vdW": 0.77, "RPBE": 0.78}, {"member": "Pt(111)", "rev-vdW-DF2": 0.72, "r²SCAN+rVV10": 0.76, "optB88-vdW": 0.74, "RPBE": 0.69}, {"member": "PtSi(011)", "rev-vdW-DF2": 1.14, "r²SCAN+rVV10": 1.18, "optB88-vdW": 1.23, "RPBE": 1.29}, {"member": "Rh(111)", "rev-vdW-DF2": 0.44, "r²SCAN+rVV10": 0.39, "optB88-vdW": 0.53, "RPBE": 0.52}, {"member": "RhAl(110)", "rev-vdW-DF2": 0.31, "r²SCAN+rVV10": 0.22, "optB88-vdW": 0.42, "RPBE": 0.35}, {"member": "Ru(0001)", "rev-vdW-DF2": 0.13, "r²SCAN+rVV10": 0.05, "optB88-vdW": 0.22, "RPBE": 0.19}, {"member": "Ru(10-11)", "rev-vdW-DF2": 0.11, "r²SCAN+rVV10": 0.11, "optB88-vdW": 0.14, "RPBE": 0.13}, {"member": "Ru(10-15)", "rev-vdW-DF2": 0.36, "r²SCAN+rVV10": 0.32, "optB88-vdW": 0.5, "RPBE": 0.74}, {"member": "RuAl(100)", "rev-vdW-DF2": 0.62, "r²SCAN+rVV10": 0.68, "optB88-vdW": 0.61, "RPBE": 0.6}, {"member": "RuAl(110)", "rev-vdW-DF2": 0.03, "r²SCAN+rVV10": 0.03, "optB88-vdW": 0.05, "RPBE": 0.04}, {"member": "ScSi(010)", "rev-vdW-DF2": 0.73, "r²SCAN+rVV10": 0.8, "optB88-vdW": 0.72, "RPBE": 0.79}, {"member": "TaSi₂(10-12)", "note": "CH2NH* moves an atom of the slab by 1.27 Å, so it doesn't simply lie on the face as that was cut.", "rev-vdW-DF2": 0.82, "r²SCAN+rVV10": 0.87, "optB88-vdW": 0.96, "RPBE": 0.92}, {"member": "TiN(100)", "rev-vdW-DF2": 1.16, "r²SCAN+rVV10": 1.12, "optB88-vdW": 1.22, "RPBE": 1.41}, {"member": "TiSi(210)", "rev-vdW-DF2": 0.66, "r²SCAN+rVV10": 0.7, "optB88-vdW": 0.67, "RPBE": 0.7}, {"member": "Ti₅Si₃(0001)", "note": "CH2NH* has no spin in r²SCAN+rVV10, which would make the slab a stronger magnet. Its energy includes rev-vdW-DF2's change with spin less the clean slab's, of -0.02 eV. CH2NH* had the program's warning on its electronic state: unconfirmed state. CHNH* has no spin in r²SCAN+rVV10, which would make the slab a stronger magnet. Its energy includes rev-vdW-DF2's change with spin less the clean slab's, of -0.01 eV. CHNH* had the program's warning on its electronic state: unconfirmed state. H* has no spin in r²SCAN+rVV10, which would make the slab a stronger magnet. Its energy includes rev-vdW-DF2's change with spin less the clean slab's, of -0.03 eV. H* had the program's warning on its electronic state: changed order, unconfirmed state. The top has no spin in r²SCAN+rVV10, which would make the slab a stronger magnet. Its energy includes rev-vdW-DF2's change with spin less the clean slab's, of -0.01 eV. The top had the program's warning on its electronic state: unconfirmed state.", "rev-vdW-DF2": 0.45, "r²SCAN+rVV10": 0.52, "optB88-vdW": 0.46, "RPBE": 0.52}, {"member": "W(110)", "rev-vdW-DF2": 0.3, "r²SCAN+rVV10": 0.31, "optB88-vdW": 0.33, "RPBE": 0.32}, {"member": "ZrSi₂(021)", "rev-vdW-DF2": 0.9, "r²SCAN+rVV10": 1.03, "optB88-vdW": 0.98, "RPBE": 1.04}, {"member": "hexagonal MoSi₂(10-11)", "rev-vdW-DF2": 0.99, "r²SCAN+rVV10": 1.01, "optB88-vdW": 1.08, "RPBE": 1.07}, {"member": "tetragonal MoSi₂(110)", "rev-vdW-DF2": 0.62, "r²SCAN+rVV10": 0.72, "optB88-vdW": 0.64, "RPBE": 0.67}, {"member": "tetragonal MoSi₂(112)", "rev-vdW-DF2": 1.14, "r²SCAN+rVV10": 1.27, "optB88-vdW": 1.16, "RPBE": 1.1}, {"member": "tetragonal WSi₂(112)", "rev-vdW-DF2": 1.14, "r²SCAN+rVV10": 1.27, "optB88-vdW": 1.17, "RPBE": 1.16}, {"member": "β-Mo₂N(001)", "rev-vdW-DF2": 0.4, "r²SCAN+rVV10": 0.43, "optB88-vdW": 0.41, "RPBE": 0.42}, {"member": "γ-TiAl(110)", "rev-vdW-DF2": 0.32, "r²SCAN+rVV10": 0.36, "optB88-vdW": 0.29, "RPBE": 0.31}, {"member": "δ-Ni₂Si(100)", "rev-vdW-DF2": 0.47, "r²SCAN+rVV10": 0.5, "optB88-vdW": 0.54, "RPBE": 0.45}, {"member": "ε-TaN(10-11)", "rev-vdW-DF2": 0.56, "r²SCAN+rVV10": 0.62, "optB88-vdW": 0.55, "RPBE": 0.64}, {"member": "η₂-CuAl(001)", "rev-vdW-DF2": 0.7, "r²SCAN+rVV10": 0.71, "optB88-vdW": 0.7, "RPBE": 0.69}, {"member": "θ-CuAl₂(001)", "rev-vdW-DF2": 1.42, "r²SCAN+rVV10": 1.53, "optB88-vdW": 1.4, "RPBE": 1.39}, {"member": "θ-CuAl₂(101)", "rev-vdW-DF2": 1.15, "r²SCAN+rVV10": 1.11, "optB88-vdW": 1.22, "RPBE": 1.14}], "agreement": {"margin": 0.05, "all methods but RPBE": {"on_each_member's_sign": {"agree": 58, "disagree": 0, "too_close_to_tell": 2}, "on_each_pair's_order": {"agree": 1456, "disagree": 31, "too_close_to_tell": 283}}, "all methods": {"on_each_member's_sign": {"agree": 58, "disagree": 0, "too_close_to_tell": 2}, "on_each_pair's_order": {"agree": 1400, "disagree": 61, "too_close_to_tell": 309}}, "r²SCAN+rVV10 against rev-vdW-DF2": {"on_each_member's_sign": {"agree": 58, "disagree": 0, "too_close_to_tell": 2}, "on_each_pair's_order": {"agree": 1524, "disagree": 7, "too_close_to_tell": 239}, "mean_difference": 0.0267, "mean_absolute_difference_as_percent_of_the_mean_size": 7.8, "mean_absolute_difference_in_changes_between_members_as_percent_of_their_mean_size": 18.3}, "optB88-vdW against rev-vdW-DF2": {"on_each_member's_sign": {"agree": 59, "disagree": 0, "too_close_to_tell": 1}, "on_each_pair's_order": {"agree": 1515, "disagree": 0, "too_close_to_tell": 255}, "mean_difference": 0.0468, "mean_absolute_difference_as_percent_of_the_mean_size": 7.4, "mean_absolute_difference_in_changes_between_members_as_percent_of_their_mean_size": 14.0}, "RPBE against rev-vdW-DF2": {"on_each_member's_sign": {"agree": 59, "disagree": 0, "too_close_to_tell": 1}, "on_each_pair's_order": {"agree": 1471, "disagree": 20, "too_close_to_tell": 279}, "mean_difference": 0.06, "mean_absolute_difference_as_percent_of_the_mean_size": 10.4, "mean_absolute_difference_in_changes_between_members_as_percent_of_their_mean_size": 23.1}}}]}